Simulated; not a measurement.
{"formula": "Yb3H8", "space_group": "P-31m", "property": "a calculation that gave no result", "of": {"calculation": "a metal's optical spectrum", "settings": {"wavelength": 633, "thickness": 10, "windows": true}}, "method": {"name": "a metal's optical spectrum, for the crystal as relaxed in r²SCAN", "program": "dft"}, "notes": ["The remaining notes are on the crystal's structure and ground state.", "The measured crystal that matches it was made under high pressure, and may be only metastable at normal pressure.", "r²SCAN binds trivalent Yb too weakly, by about 0.6 eV for each Yb atom beyond its usual error, and divalent YbCl₂ by 0.4, in our tests against measurement. It also puts Yb's filled 4f levels too high, which narrows the gap of a compound of divalent Yb or closes it.", "r²SCAN can give a metal moments that are too large, or that the real one lacks, and can choose the wrong order."], "caution": "The crystal's structure or ground state is in some doubt; see the notes after the results.", "structure": {"cell": {"a": 6.291, "c": 9.006}, "sites": [["Yb", "1a", 0, 0, 0], ["Yb", "2c", "1/3", "2/3", 0], ["Yb", "6k", 0.3178, 0, 0.3233], ["H", "2e", 0, 0, 0.3756], ["H", "4h", "1/3", "2/3", 0.2552], ["H", "6k", 0.2521, 0, 0.8169], ["H", "6k", 0.3488, 0, 0.5742], ["H", "6k", 0.3506, 0, 0.0794]], "relaxed_in": "r²SCAN", "starting_structure": "a measured one, of the deuterated compound, from the Crystallography Open Database"}, "ground_state": {"method": "r²SCAN", "program": "dft", "energy_above_hull_meV_per_atom": 22, "magnetic_order": "ferrimagnetic", "kind_of_order_is_decided_in_this_method": false}, "notes_on_the_results": {"notes": ["It was stopped before it finished.", "The remaining notes are on the crystal's structure and ground state.", "The magnetic order is undecided, since the lowest states are too close to rank with confidence.", "In its magnetic order, a distortion shifts atoms by up to 0.01 Å, which is averaged out in the structure that is given."]}, "run_times": {"this_calculation": ["r²SCAN single point with independent-particle optics, with its SCF unconverged, 2 runs (33 atoms, 384 k-points, 151 empty bands, spin-polarised): 66 min to 1.7 h each on 16 vCPUs (AMD EPYC).", "r²SCAN single point with independent-particle optics, out of memory (33 atoms, 384 k-points, 151 empty bands, spin-polarised): 3 s on 32 vCPUs (AMD EPYC).", "Together these used 44 vCPU-hours."]}}